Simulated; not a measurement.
{"formula": "LaSc3(BO3)4", "space_group": "R32", "property": "surface energy and band edges", "of": {"face": "(1 1 -2 3)", "terminations": ["O, with half a plane of O at 0.12 Å, La at 0.33 Å, half a plane of B at 0.45 Å, half a plane of O at 0.84 Å, half a plane of O at 1.06 Å, BO at 1.24 Å, half a plane of Sc at 1.39 Å and O at 1.92 Å beneath it as cut", "2 O, with B at 0.33 Å, half a plane of Sc at 0.44 Å, half a plane of O at 0.84 Å, half a plane of O at 0.98 Å, Sc at 1.27 Å, half a plane of B at 1.38 Å, O at 1.61 Å, half a plane of O at 1.71 Å and O at 2.25 Å beneath it as cut"]}, "method": {"name": "r²SCAN on a slab, with HSE06 for the band edges that are marked so", "program": "dft", "known_error": "In our tests on ten faces, ionisation energies were on average 0.4 eV off in HSE06 and 0.8 in r²SCAN, and up to 1.1 and 1.7 too low (MgO), and seven faces' affinities 0.3 and 0.4 eV off on average, and up to 0.9 and 1.2; the surface energy is untested."}, "notes": ["The band edges are the crystal's own, and leave out the face's states in the gap, which either side may hold.", "The cut isn't flat, but goes round some atoms.", "The cut breaks 9.5 Sc–O (2.06 to 2.14 Å) and 3.2 La–O (2.48 Å) bonds per nm², for the two new faces together.", "The slab's two sides differ, so its energy and stress are their means, and any pair of numbers is in the order of the terminations.", "The slab is bare and stoichiometric. A learned potential (PET-OMat) chose its cut and starting positions, from which r²SCAN relaxed it, with its middle held. A reconstruction may have been missed.", "The remaining notes are on the crystal's structure and ground state.", "The gap in r²SCAN is typically 20 to 30% too narrow, by our tests."], "values": {"mean_surface_energy_J_per_m2": 1.09, "ionisation_energy_eV": [6.68, 6.65], "electron_affinity_eV": [1.79, 1.76], "ionisation_energy_hse06_eV": [7.53, 7.46], "electron_affinity_hse06_eV": [1.15, 1.08], "filled_surface_states_above_valence_top_eV": 0.44, "empty_surface_states_below_conduction_bottom_eV": 0.49, "mean_tensile_surface_stress_averaged_over_directions_N_per_m": 0.6, "outer_atoms_move_out_from_slab_middle_A": [{"O": 0.07}, {"O": {"least": -0.2, "greatest": -0.09}}]}, "structure": {"cell": {"a": 9.836, "c": 7.971}, "sites": [["La", "3a", 0, 0, 0], ["Sc", "9d", 0.4513, 0, 0], ["B", "3b", 0, 0, 0.5], ["B", "9e", 0.5508, 0, 0.5], ["O", "9e", 0.1403, 0, 0.5], ["O", "9e", 0.4106, 0, 0.5], ["O", "18f", 0.0208, 0.8075, 0.1824]], "relaxed_in": "r²SCAN", "starting_structure": "a calculated one from the Materials Project", "slab": {"atoms": 160, "thickness_A": 18.7, "surface_cell": {"a": 6.27, "b": 15.26, "gamma": 84.6}}}, "ground_state": {"method": "r²SCAN", "program": "dft", "energy_above_hull_meV_per_atom": 0, "magnetic_order": "none"}, "notes_on_the_results": {"notes": ["Another cut of this face gives 1.12 J/m², as the mean of its two sides."]}, "run_times": {"this_property": ["The learned potential PET-OMat, first guess at the structure, which DFT may not use (20 atoms): 8 s on 4 vCPUs (Intel Xeon).", "The learned potential PET-OMat, screening and relaxations of candidate slabs, 4 runs: from 3.3 min (at most 128 atoms, 1 face) to 14 min (at most 128 atoms, 12 faces) on 16 vCPUs (AMD EPYC), summing to 30 min.", "r²SCAN single point, 13 runs (cell with vacuum): from 17 s (100 atoms, 2 k-points) to 1.7 min (160 atoms, 8 k-points) on 16 vCPUs (AMD EPYC), summing to 12 min.", "r²SCAN single point, 5 runs: from 17 s (20 atoms, 80 k-points) to 30 s (60 atoms, 4 k-points, cell with vacuum) on 4 vCPUs (AMD EPYC), summing to 1.9 min.", "r²SCAN relaxation in a fixed cell, 8 runs (cell with vacuum): from 24 s (60 atoms, 6 k-points, 5 steps) to 3.0 min (160 atoms, 6 k-points, 8 steps) on 16 vCPUs (AMD EPYC), summing to 11 min.", "r²SCAN single point with band energies, 4 runs (cell with vacuum): from 41 s (60 atoms, 16 k-points, bands at 20 k-points) to 4.3 min (160 atoms, 8 k-points, bands at 17 k-points) on 16 vCPUs (AMD EPYC), summing to 10 min.", "r²SCAN single point with band energies, 2 runs (20 atoms, bands at 1 k-point): 7 s (3×3×3 k-mesh) and 11 s (54 k-points) on 4 vCPUs (AMD EPYC).", "HSE06 single point with band energies (20 atoms, 3×3×3 k-mesh, bands at 2 k-points): 20 s on 16 vCPUs (AMD EPYC).", "HSE06 single point, 4 runs (cell with vacuum): from 24 s (40 atoms, 4 k-points) to 1.9 min (100 atoms, 2 k-points) on 16 vCPUs (AMD EPYC), summing to 4.1 min.", "Together these used 18 vCPU-hours.", "These runs were for 4 cuts of its faces together."]}}